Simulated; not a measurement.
{"formula": "Cs2NaTlI4", "space_group": "P2/m", "property": "relaxed structure and formation energy", "method": {"name": "r²SCAN+rVV10", "program": "our DFT code"}, "notes": ["A learned potential took the relaxation's first steps, and DFT finished it. No distortion of lower symmetry was looked for, except any that an order of spins or orbitals brings, so the crystal may be unstable against one.", "The values with spin–orbit coupling rest on a further run, with no atom moved. All the others leave it out. In our tests on six compounds, our DFT code and VASP differed by 0.01 eV per atom on average in the coupling's effect on the formation energy.", "The hull is built from a list of measured and predicted phases of these elements, in the same method. Most of those were relaxed by a learned potential and then loosely by DFT, which in a few left the potential's cell as it was.", "Without spin–orbit coupling, which lowers free atoms of Tl, Pb, Bi and Po, the cohesive energy is too high.", "A label such as Cs1 counts that element's sites, in the structure's order.", "The formation energy is relative to bcc Cs, bcc Na, hcp Tl and solid I₂.", "Our list of phases has no other structure of this formula, so none was compared.", "Without spin–orbit coupling, the gap in r²SCAN+rVV10 of a halide of Tl or Pb is typically about 10% too narrow.", "With spin–orbit coupling a gap in r²SCAN+rVV10 is usually too narrow, so it needn't be nearer the real one than the gap without."], "structure": {"cell": {"a": 8.759, "b": 5.005, "c": 8.908, "beta": 108.64}, "sites": [["Cs", "1a", 0, 0, 0], ["Cs", "1e", 0.5, 0.5, 0], ["Na", "1f", 0, 0.5, 0.5], ["Tl", "1g", 0.5, 0, 0.5], ["I", "2m", 0.2251, 0, 0.709], ["I", "2n", 0.248, 0.5, 0.2856]], "relaxed_in": "r²SCAN+rVV10", "before_relaxation": {"source": "a calculated one from the Alexandria database", "space_group": "P2/m", "cell": {"a": 8.956, "b": 5.163, "c": 9.027, "beta": 109.03}, "sites": [["Cs", "1a", 0, 0, 0], ["Cs", "1e", 0.5, 0.5, 0], ["Na", "1f", 0, 0.5, 0.5], ["Tl", "1g", 0.5, 0, 0.5], ["I", "2m", 0.2275, 0, 0.7117], ["I", "2n", 0.2479, 0.5, 0.2845]]}}, "values": {"formation_energy_eV_per_atom": -1.396, "energy_above_hull_meV_per_atom": 54, "cohesive_energy_eV_per_atom": 2.75, "band_gap_eV": 3.58, "gap_is_direct": false, "least_direct_gap_eV": 3.73, "density_g_per_cm3": 4.49, "volume_Å3_per_atom": 46.25, "magnetic_order": "none", "formation_energy_with_spin_orbit_eV_per_atom": -1.365, "band_gap_with_spin_orbit_eV": 3.26, "least_direct_gap_with_spin_orbit_eV": 3.39, "dimensions_of_bonding": 3, "is_polar": false, "nearest_neighbours_Å": {"Na–I": 3.32, "Tl–I": 3.48, "Cs–I": 3.72}, "neighbours": {"Cs1": "6 I (2 at 3.72 and 4 at 3.73 Å) [CsI₆ octahedron, angles 81 to 99°]", "Cs2": "6 I (4 at 3.85 and 2 at 3.86 Å) [CsI₆ octahedron, angles 81 to 99°]", "Na": "6 I (2 at 3.32 and 4 at 3.36 Å) [NaI₆ octahedron, angles 84 to 96°]", "Tl": "6 I at 3.48 Å [TlI₆ octahedron, angles 82 to 98°]", "I1": "2 Na at 3.36 Å, 1 Tl at 3.48 Å and 3 Cs (1 at 3.72 and 2 at 3.85 Å)", "I2": "1 Na at 3.32 Å, 2 Tl at 3.48 Å and 3 Cs (2 at 3.73 and 1 at 3.86 Å)"}, "lowest_mixture_of_other_formulas": [{"formula": "CsI", "space_group": "Pm-3m", "share_of_atoms": 0.5, "formation_energy_eV_per_atom": -1.802, "structure_is_from": "the Materials Project"}, {"formula": "NaI", "space_group": "Fm-3m", "share_of_atoms": 0.25, "formation_energy_eV_per_atom": -1.472, "structure_is_from": "the Materials Project"}, {"formula": "TlI", "space_group": "Cmcm", "share_of_atoms": 0.25, "formation_energy_eV_per_atom": -0.724, "structure_is_from": "the Materials Project"}], "energy_above_that_mixture_meV_per_atom": 54}, "notes_on_the_results": {"notes": ["Through its 6 I, Na shares edges with 2 Na and 4 Tl. Through its 6 I, Tl shares edges with 4 Na and 2 Tl. That count leaves out Cs.", "No moments survive from a start with parallel spins.", "The band gap is indirect, from the zone-boundary point k = (0, 0.5, 0.5) to the zone-boundary point k = (0, 0, 0.5). The least direct gap lies at the zone-boundary point k = (0, 0, 0.5). Here k is in the reciprocal axes of the conventional cell."], "on_the_method": {"known_error": "On compounds with a large volume per atom in our tests, it missed measured formation enthalpies by 0.06 eV per atom and volumes by 1.7% on average. Its competing phases and elements may have used any of our builds. Put on one zero, their energies agreed within 0.13 meV per atom in nine of ten, but about one magnetic run in fifty ended in another state."}}, "run_times": {"relaxation_and_ground_state": ["The learned potential PET-MAD, first guess at the structure, which DFT may not use (8 atoms): 10 s on 4 vCPUs (AMD EPYC).", "Our DFT code, r²SCAN+rVV10 single point, 2 runs (8 atoms): 9 s (16 k-points) and 27 s (32 k-points, spin-polarised) on 4 vCPUs (Intel Xeon).", "Our DFT code, r²SCAN+rVV10 relaxation, 2 runs (8 atoms): 5 s (32 k-points, 6 steps) and 14 s (120 k-points, 2 steps) on 16 vCPUs.", "Our DFT code, r²SCAN+rVV10 single point with band energies (8 atoms, 32 k-points, bands at 47 k-points): 13 s on 16 vCPUs (Intel Xeon).", "Our DFT code, r²SCAN+rVV10 single point with band energies (8 atoms, 32 k-points, bands at 30 k-points): 26 s on 4 vCPUs (Intel Xeon).", "Our DFT code, r²SCAN+rVV10+SOC single point with band energies, 2 runs (8 atoms, 16 k-points): 6 s (bands at 11 k-points) and 13 s (with a search for the band edges over many further k-points) on 16 vCPUs.", "Together these used 18 vCPU-minutes."]}}